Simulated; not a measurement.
{"material": "amorphous In₀.₇Sc₀.₃O₁.₂₉N₀.₁₄ on Si", "family": "amorphous insulators on silicon, germanium and other cubic channels", "design": {"channel": "Si", "host": "In", "guest": "Sc", "share": 0.3, "nitrogen": 0.1}, "what": "one cell of amorphous In₀.₇Sc₀.₃O₁.₂₉N₀.₁₄", "formula": "In33Sc14N7O60", "method": "Quenched from the melt with the learned potential PET-MAD, which also gave the vibrations, and relaxed with its cell in r²SCAN (our DFT code). The gap with vibrations is from one snapshot, so its difference from the gap at rest is noisy. A gap is at Γ. It passes over one filled level for every 20 anions, and up to as many empty ones that are spread over fewer than ten atoms. The optical permittivity is from r²SCAN in VASP.", "check_against_measurements": {"summary": "This method failed its check, against internal photoemission from one group on 12 channels and photoemission from seven groups on silicon. Between channels, a change in the insulator's conduction edge over the channel's valence edge was 0.68 eV off (root mean square), where 0.5 was allowed and predicting no change gives 0.70. A change of insulator was 0.69 eV off for electrons, against 0.64, and 0.87 for holes, against 0.92. Without silica, both were about twice as far off as predicting no change. Against internal photoemission, the conduction edges of insulators other than silica lay 0.5 eV too low on silicon, on average, and 0.5 eV too high on germanium. Barriers for holes were 0.7 eV too high on average, and Al₂O₃'s and HfO₂'s on silicon 0.9 to 2.3 eV too high. Nine of the alloy channels weren't compared, SiGe among them. The channel's gap, which the barrier for electrons subtracts, is unchecked, as are the density, the permittivity and the bonds.", "properties": {}}, "caveats": ["By our own rule, a cell is partly crystallised if its cations' strongest Bragg peak is over half a perfect crystal's. Glassy ones have 0.15 to 0.4 of it, and some lie between.", "The hybrid's gaps of these glasses can miss those of real films by about 2 eV either way. Silica's is 9.9 eV against a measured 8.9 (Afanas'ev and Stesmans, 2000)."], "quench_ps": 13.8, "partly_crystallised": false, "density_g_cm3": 5.579, "optical_permittivity_zz": 4.405, "gap_ev": {"r2scan": 1.824, "hse06": 2.655, "dielectric_dependent_pbe0": 3.188, "dielectric_dependent_pbe0_with_vibrations": 3.041}, "cations": {"In": {"anions_around": 5.03, "median_bond_angstrom": 2.156}, "Sc": {"anions_around": 5.5, "median_bond_angstrom": 2.11}}, "largest_force_left_ev_angstrom": 0.049, "structure_from_learned_potential": {"lattice_angstrom": [[11.836, 0.0, 0.0], [0.0, 11.836, 0.0], [0.0, 0.0, 11.836]], "sites_fractional": [["Sc", 0.725, 0.1962, 0.0829], ["In", 0.1109, 0.1979, 0.5463], ["In", 0.7243, 0.9473, 0.8857], ["In", 0.9263, 0.7831, 0.0226], ["In", 0.0864, 0.3186, 0.847], ["O", 0.4366, 0.7474, 0.3591], ["O", 0.2907, 0.5231, 0.0272], ["O", 0.0848, 0.3324, 0.6661], ["In", 0.8657, 0.7408, 0.5044], ["Sc", 0.2567, 0.3936, 0.1231], ["O", 0.6076, 0.1407, 0.1774], ["O", 0.7275, 0.3481, 0.3604], ["In", 0.8253, 0.3053, 0.8317], ["O", 0.926, 0.414, 0.9414], ["O", 0.9202, 0.2423, 0.5133], ["O", 0.6576, 0.562, 0.3179], ["O", 0.8356, 0.892, 0.6142], ["O", 0.318, 0.226, 0.1561], ["O", 0.1194, 0.8723, 0.7271], ["In", 0.0191, 0.0202, 0.2586], ["O", 0.2319, 0.1942, 0.8478], ["In", 0.2712, 0.7791, 0.7584], ["In", 0.4482, 0.9375, 0.9281], ["In", 0.9895, 0.3469, 0.0966], ["O", 0.1036, 0.1524, 0.1796], ["O", 0.6829, 0.3074, 0.9574], ["Sc", 0.1268, 0.4526, 0.3491], ["O", 0.1491, 0.9091, 0.2145], ["O", 0.8378, 0.6287, 0.0641], ["In", 0.4463, 0.5642, 0.6381], ["O", 0.2407, 0.0795, 0.6194], ["In", 0.1193, 0.9402, 0.5491], ["In", 0.8167, 0.5021, 0.337], ["O", 0.5055, 0.2777, 0.4485], ["O", 0.6685, 0.8018, 0.21], ["O", 0.6958, 0.5378, 0.8375], ["N", 0.2819, 0.6472, 0.6467], ["Sc", 0.4002, 0.6562, 0.0044], ["O", 0.3077, 0.4495, 0.2775], ["Sc", 0.2226, 0.1616, 0.3082], ["O", 0.4869, 0.9306, 0.5247], ["In", 0.4072, 0.0226, 0.646], ["O", 0.6901, 0.0768, 0.5523], ["In", 0.7992, 0.897, 0.2785], ["In", 0.864, 0.5744, 0.8843], ["N", 0.3487, 0.4058, 0.6422], ["O", 0.3482, 0.0035, 0.0619], ["O", 0.1702, 0.6249, 0.3375], ["N", 0.1949, 0.2976, 0.4157], ["In", 0.609, 0.7145, 0.8088], ["In", 0.8567, 0.2336, 0.3438], ["O", 0.3315, 0.7331, 0.1442], ["O", 0.9575, 0.4072, 0.3602], ["O", 0.962, 0.1969, 0.8634], ["O", 0.1421, 0.3022, 0.0165], ["O", 0.1363, 0.4882, 0.8396], ["In", 0.351, 0.3643, 0.4638], ["Sc", 0.7373, 0.5424, 0.6558], ["O", 0.7129, 0.8192, 0.4427], ["O", 0.1146, 0.0719, 0.4072], ["O", 0.7059, 0.2172, 0.7417], ["O", 0.5453, 0.5672, 0.0635], ["O", 0.0, 0.6899, 0.883], ["N", 0.1982, 0.8367, 0.4328], ["O", 0.5154, 0.7822, 0.963], ["Sc", 0.9535, 0.4101, 0.5621], ["Sc", 0.2111, 0.1429, 0.0378], ["O", 0.5783, 0.0516, 0.9308], ["In", 0.192, 0.4883, 0.6749], ["In", 0.4466, 0.1017, 0.1783], ["In", 0.1805, 0.0257, 0.7968], ["N", 0.8661, 0.0486, 0.3532], ["O", 0.4681, 0.5919, 0.8317], ["O", 0.4449, 0.5233, 0.4487], ["O", 0.0872, 0.7284, 0.0985], ["O", 0.7354, 0.776, 0.9337], ["O", 0.4652, 0.3168, 0.8941], ["In", 0.5623, 0.4597, 0.9233], ["In", 0.9618, 0.0467, 0.9647], ["In", 0.6025, 0.7203, 0.355], ["Sc", 0.6559, 0.9128, 0.5843], ["O", 0.9016, 0.9081, 0.8689], ["O", 0.6354, 0.4165, 0.5857], ["O", 0.9089, 0.9243, 0.1312], ["Sc", 0.9492, 0.8034, 0.7369], ["N", 0.1311, 0.9989, 0.9721], ["O", 0.5991, 0.6557, 0.6363], ["O", 0.2598, 0.7452, 0.9306], ["O", 0.3599, 0.0548, 0.3224], ["O", 0.4849, 0.1708, 0.7027], ["O", 0.0198, 0.7564, 0.5793], ["In", 0.3443, 0.6198, 0.2833], ["In", 0.6161, 0.2346, 0.5862], ["In", 0.3589, 0.8991, 0.4004], ["In", 0.1684, 0.6816, 0.5138], ["O", 0.8333, 0.6753, 0.7211], ["O", 0.1012, 0.4478, 0.1793], ["O", 0.0194, 0.0618, 0.6286], ["O", 0.8612, 0.2576, 0.1654], ["N", 0.3462, 0.9379, 0.787], ["O", 0.6219, 0.8887, 0.75], ["O", 0.8629, 0.4273, 0.7045], ["In", 0.143, 0.6109, 0.9682], ["In", 0.8673, 0.0605, 0.5415], ["O", 0.792, 0.0818, 0.9825], ["O", 0.9296, 0.7762, 0.3358], ["In", 0.6689, 0.6915, 0.0744], ["Sc", 0.0899, 0.7638, 0.2749], ["In", 0.354, 0.2829, 0.762], ["Sc", 0.5839, 0.1985, 0.8543], ["Sc", 0.2197, 0.8603, 0.071], ["Sc", 0.5883, 0.4251, 0.4232], ["O", 0.8359, 0.5613, 0.5059], ["O", 0.0926, 0.5124, 0.5237]]}, "structure_after_r2scan": {"lattice_angstrom": [[11.953, 0.196, -0.138], [0.196, 11.719, 0.26], [-0.138, 0.26, 11.647]], "sites_fractional": [["Sc", 0.7311, 0.1905, 0.091], ["In", 0.1122, 0.2008, 0.5418], ["In", 0.7215, 0.9349, 0.9052], ["In", 0.9089, 0.761, 0.0468], ["In", 0.0846, 0.3146, 0.8421], ["O", 0.4309, 0.7593, 0.3616], ["O", 0.2925, 0.5127, 0.0068], ["O", 0.0875, 0.3322, 0.6612], ["In", 0.87, 0.739, 0.5103], ["Sc", 0.2646, 0.3905, 0.1191], ["O", 0.6125, 0.1278, 0.1791], ["O", 0.7266, 0.3737, 0.3228], ["In", 0.8278, 0.2899, 0.8359], ["O", 0.9273, 0.3965, 0.9414], ["O", 0.9148, 0.2512, 0.5108], ["O", 0.6406, 0.5876, 0.3074], ["O", 0.8418, 0.9007, 0.6197], ["O", 0.3203, 0.2207, 0.1555], ["O", 0.114, 0.8717, 0.7352], ["In", 0.0111, 0.0321, 0.254], ["O", 0.2391, 0.1902, 0.8459], ["In", 0.2677, 0.7752, 0.761], ["In", 0.4438, 0.9277, 0.9402], ["In", 0.0053, 0.3312, 0.1006], ["O", 0.1008, 0.1638, 0.1723], ["O", 0.6876, 0.305, 0.9617], ["Sc", 0.1232, 0.4593, 0.3385], ["O", 0.1436, 0.9182, 0.2101], ["O", 0.8278, 0.6286, 0.1529], ["In", 0.4445, 0.564, 0.6364], ["O", 0.2408, 0.0747, 0.6152], ["In", 0.1116, 0.9389, 0.5489], ["In", 0.8166, 0.5299, 0.3045], ["O", 0.5101, 0.2865, 0.4365], ["O", 0.6538, 0.8256, 0.2182], ["O", 0.7099, 0.5407, 0.8319], ["N", 0.2802, 0.6434, 0.651], ["Sc", 0.3999, 0.6445, 0.0039], ["O", 0.3102, 0.4499, 0.2726], ["Sc", 0.222, 0.1612, 0.307], ["O", 0.4904, 0.9288, 0.5353], ["In", 0.4083, 0.02, 0.655], ["O", 0.6909, 0.082, 0.5524], ["In", 0.7916, 0.91, 0.2806], ["In", 0.9001, 0.5467, 0.8331], ["N", 0.3504, 0.4051, 0.6364], ["O", 0.3492, 0.9999, 0.0703], ["O", 0.1739, 0.6289, 0.3357], ["N", 0.196, 0.3003, 0.4099], ["In", 0.613, 0.7039, 0.8166], ["In", 0.853, 0.251, 0.34], ["O", 0.3358, 0.7213, 0.1411], ["O", 0.9575, 0.4168, 0.3481], ["O", 0.9711, 0.1843, 0.8548], ["O", 0.1542, 0.3049, 0.0077], ["O", 0.1021, 0.4992, 0.8269], ["In", 0.3528, 0.366, 0.4549], ["Sc", 0.7304, 0.5423, 0.6416], ["O", 0.7168, 0.8269, 0.453], ["O", 0.1093, 0.0764, 0.4029], ["O", 0.7026, 0.2243, 0.7412], ["O", 0.5482, 0.5533, 0.0664], ["O", 0.9821, 0.6798, 0.9043], ["N", 0.1953, 0.8409, 0.4341], ["O", 0.5174, 0.7685, 0.9665], ["Sc", 0.9501, 0.4182, 0.5475], ["Sc", 0.2166, 0.1382, 0.0328], ["O", 0.574, 0.0362, 0.9346], ["In", 0.1915, 0.484, 0.6738], ["In", 0.4518, 0.0955, 0.1849], ["In", 0.177, 0.0269, 0.7935], ["N", 0.8615, 0.0602, 0.3502], ["O", 0.4758, 0.5848, 0.8285], ["O", 0.4414, 0.5296, 0.4428], ["O", 0.0833, 0.7304, 0.1063], ["O", 0.74, 0.764, 0.9714], ["O", 0.4765, 0.3126, 0.8943], ["In", 0.579, 0.4541, 0.9245], ["In", 0.9585, 0.0342, 0.965], ["In", 0.5962, 0.7411, 0.3724], ["Sc", 0.662, 0.9171, 0.5919], ["O", 0.8934, 0.9009, 0.8742], ["O", 0.6431, 0.4182, 0.5682], ["O", 0.9029, 0.928, 0.1289], ["Sc", 0.9485, 0.8103, 0.7408], ["N", 0.1316, 0.9991, 0.9708], ["O", 0.5951, 0.6549, 0.6302], ["O", 0.2501, 0.7374, 0.9341], ["O", 0.3629, 0.0589, 0.3312], ["O", 0.4889, 0.1661, 0.7047], ["O", 0.0249, 0.7625, 0.581], ["In", 0.3497, 0.6212, 0.2941], ["In", 0.6113, 0.2374, 0.5833], ["In", 0.3534, 0.9034, 0.416], ["In", 0.1671, 0.6819, 0.5129], ["O", 0.8448, 0.6737, 0.6982], ["O", 0.1049, 0.4578, 0.1604], ["O", 0.0211, 0.067, 0.6281], ["O", 0.8725, 0.2457, 0.1611], ["N", 0.3428, 0.9311, 0.7938], ["O", 0.6357, 0.8748, 0.7589], ["O", 0.8661, 0.4255, 0.7014], ["In", 0.1359, 0.6034, 0.9798], ["In", 0.8668, 0.0679, 0.5403], ["O", 0.7861, 0.0916, 0.9674], ["O", 0.93, 0.7906, 0.3418], ["In", 0.6562, 0.6832, 0.1112], ["Sc", 0.0864, 0.7751, 0.2799], ["In", 0.3616, 0.2816, 0.7656], ["Sc", 0.5918, 0.1894, 0.86], ["Sc", 0.2122, 0.8565, 0.0702], ["Sc", 0.5909, 0.4367, 0.4025], ["O", 0.831, 0.562, 0.4896], ["O", 0.089, 0.5159, 0.5179]]}, "run_times": ["r²SCAN and HSE06 on the channel's crystal in our DFT code (8 atoms): 26 s on 16 vCPUs (Intel Xeon).", "melt, quench and vibrations of the glass with PET-MAD, 6 runs (114 atoms): 2,376 to 3,893 s each on 4 vCPUs (AMD EPYC).", "r²SCAN relaxation of the glass in our DFT code, 6 runs (114 atoms): 214 to 729 s each on 16 vCPUs (AMD EPYC, Intel Xeon).", "levels of the glass in our DFT code, once with HSE06 and twice with dielectric-dependent PBE0, 6 runs (114 atoms): 359 to 646 s each on 16 vCPUs (AMD EPYC).", "melt and quench of the insulator on the channel with PET-MAD, 10 runs (232 atoms): 570 to 1,318 s each on 16 vCPUs (AMD EPYC, Intel Xeon).", "r²SCAN relaxation of the stack in our DFT code, 10 runs (232 atoms): 145 to 749 s each on 16 vCPUs (AMD EPYC, Intel Xeon)."]}